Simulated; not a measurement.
{"material": "amorphous SiO₂/largely crystalline HfO₂ with an oxide layer of 75% Al and 25% Te", "family": "dipole layers between amorphous silica and largely crystalline hafnia", "design": {"dopant": "Al", "codopant": "Te", "share": 25}, "added_cations_1e14_per_cm2": {"Al": 5.44, "Te": 1.81}, "method": "Learned potentials made this structure. NEP89 quenched the two films, and PET-MAD relaxed them, and then, with every mass set to 25 u, melted the middle of the stack at 5000 K, held it at 3200 K for 4.5 ps, cooled it to 1400 K in 9 ps and then to 100 K, and relaxed it. r²SCAN at 500 eV (PAW, Γ point, dipole correction) then relaxed it for up to 12 steps, towards 0.12 eV/Å. Atoms tagged 0 stayed where the potentials put them, and those tagged 2 moved as one body. The undoped stacks' and crystalline oxides' values were calculated beforehand in the DFT code, with the same PAW files. A threshold shift is the vacuum step of a blank, which is the same stack with a layer of HfO₂, less this stack's.", "check_against_measurements": "This method missed its check: for six elements, differences between mean shifts were 0.32 V off, where 0.25 was allowed and predicting no change gives 0.44. That supports a large change's direction, and not its size. The other quantities are unchecked. Measured with Al alone, in other stacks: +40 mV for each 10¹⁴/cm² (Suarez-Segovia et al., IEEE Electron Device Letters), and +0.12 V for 0.56 nm of its oxide (Zheng et al., IEEE Transactions on Electron Devices, 2022). No measured shift was compared for Te.", "limits": "There is no silicon channel, gate metal or fixed charge, and the layer was put at the interface by hand. The potentials have no explicit long-range electrostatics. PET-MAD's energies favour large dipoles more than r²SCAN's do, so it probably exaggerates differences between layers. The slab's free faces can set its gap. The melt's height is fixed by an assumed volume for each oxide, which the added thickness mostly repeats.", "note": "This is one small glass. Its step scatters from glass to glass by 0.6 to 1.2 V, depending on the layer, so only the mean of many is a prediction. A state's shares are as the DFT code divides it among the atoms, and another division would give other shares.", "zero_of_the_shifts": "The blank only adds HfO₂ to HfO₂, which should shift nothing, yet its vacuum step lies 0.26 ± 0.05 V from that of the stack with no layer, for an unknown cause. So the zero of these shifts is unsure by about that much, and those from the blank were mostly more negative than the measured ones. This layer's mean shift is negative from the blank and positive from the stack with no layer, so the calculation doesn't show which way it moves a threshold.", "threshold_shift_of_all_cells_V": {"mean": -0.056, "standard_error": 0.079, "cells": 127, "mean_from_the_stack_with_no_layer": 0.21}, "r2SCAN": {"vacuum_step_hafnia_less_silica_eV": -2.142, "slab_gap_eV": 3.678, "highest_filled_state_shares": {"O": 0.95, "Si": 0.04, "Hf": 0.0, "Al": 0.01, "Te": 0.0}, "lowest_empty_state_shares": {"O": 0.43, "Si": 0.0, "Hf": 0.09, "Al": 0.04, "Te": 0.44}, "threshold_shift_V": 1.258, "largest_force_left_eV_per_angstrom": 0.951, "dopants": {"Al": {"effective_coordination_number": 4.0, "oxygen_bond_angstrom": 1.779, "share_of_its_oxygens_on_Si": 0.35, "share_of_its_oxygens_on_Hf": 0.61}, "Te": {"effective_coordination_number": 3.02, "oxygen_bond_angstrom": 1.911, "share_of_its_oxygens_on_Si": 0.0, "share_of_its_oxygens_on_Hf": 0.67}}, "Si_O_Si_bridges": 43, "oxygens_on_one_Si": 10, "O_O_bonds": 0}, "structure_from_the_learned_potentials": {"cell_angstrom": [10.5, 10.5, 29.0], "elements": "O Si O O O O Si O O O Si O O Si O O Si Si Si O O Si O O O Si Si O Si O O O Si O O Si Si O O Si O Si O Si O O O O Si Si O O Si O O Si O O Si O O O O O O O Si O O O Si O O O Hf O O O O O Hf O O Hf O O Hf O O O Hf O O O Hf O O O Hf O Hf O O O O O O O O O O O Hf O O Hf Hf Hf O O Hf O O Hf Hf Hf Hf Hf Hf Hf O O O Hf Hf Hf O O O O O O Hf O O O Al O O O Al O O Al O Al O O Te O Te Al Al O O", "tags": "010010001011001101110100101100110100100110001000000100100001011101101111112212221112112212212112212111222112122222112122222121222111111121111212111111111111111111111", "positions_angstrom": [[7.891, 5.193, 6.635], [9.368, 1.97, 10.701], [6.822, 0.282, 8.365], [1.609, 0.13, 8.316], [1.741, 2.144, 10.518], [0.536, 1.276, 6.194], [8.693, 3.921, 7.3], [8.406, 7.182, 8.337], [2.832, 7.608, 10.125], [0.491, 7.145, 8.229], [8.724, 4.745, 10.398], [7.851, 1.79, 10.178], [2.058, 3.404, 5.686], [9.74, 7.282, 9.275], [9.601, 6.104, 10.432], [7.094, 8.871, 10.167], [4.563, 2.6, 8.574], [2.352, 8.464, 11.443], [5.381, 5.459, 14.621], [7.225, 4.962, 10.98], [5.439, 8.671, 8.069], [0.78, 0.348, 12.466], [3.94, 5.146, 5.547], [1.858, 6.798, 5.956], [2.442, 4.885, 9.97], [4.308, 0.776, 6.245], [5.887, 5.717, 11.547], [1.569, 9.982, 11.304], [6.03, 9.64, 9.219], [7.02, 7.79, 6.162], [6.011, 6.965, 14.981], [3.712, 8.936, 12.192], [7.302, 1.797, 8.631], [9.991, 8.575, 10.165], [4.41, 7.724, 5.801], [0.564, 7.515, 6.633], [7.079, 8.54, 11.767], [9.622, 7.086, 6.005], [4.414, 2.258, 5.497], [2.751, 3.456, 10.738], [9.924, 1.103, 11.936], [1.221, 1.483, 9.118], [6.127, 2.892, 8.672], [3.434, 6.524, 6.283], [4.306, 1.004, 12.692], [3.928, 3.719, 7.62], [5.436, 10.142, 5.888], [4.317, 1.161, 7.837], [8.194, 6.815, 6.756], [3.628, 3.622, 6.031], [8.135, 2.38, 7.347], [9.221, 5.255, 14.565], [0.884, 2.815, 6.615], [3.536, 6.479, 7.893], [10.13, 1.441, 9.372], [1.424, 10.497, 6.694], [8.848, 4.271, 8.86], [2.868, 0.084, 5.957], [5.616, 8.594, 6.452], [9.471, 3.535, 11.214], [0.703, 9.109, 6.375], [6.182, 7.221, 11.955], [2.899, 3.565, 12.326], [4.942, 10.278, 10.278], [10.112, 3.799, 6.526], [4.072, 2.791, 10.072], [3.385, 6.184, 9.538], [1.507, 2.741, 8.131], [4.781, 5.764, 10.343], [8.503, 8.241, 12.385], [4.763, 10.171, 11.932], [1.228, 7.577, 12.179], [8.511, 3.945, 17.838], [1.87, 6.05, 17.203], [10.135, 0.629, 21.974], [8.388, 10.012, 21.687], [6.502, 3.15, 19.198], [6.636, 9.69, 23.499], [8.386, 7.289, 21.495], [8.383, 2.039, 21.487], [8.103, 6.481, 15.699], [1.177, 1.016, 17.678], [8.812, 8.919, 18.538], [4.884, 8.543, 23.076], [10.34, 6.231, 19.698], [6.981, 6.475, 17.52], [1.384, 8.545, 23.08], [1.384, 4.766, 21.689], [4.315, 7.852, 17.668], [4.884, 10.014, 21.684], [8.384, 3.29, 23.073], [6.692, 0.748, 19.899], [8.385, 4.764, 21.687], [3.611, 2.633, 15.037], [6.915, 9.86, 18.271], [3.136, 1.998, 23.443], [3.139, 7.249, 23.452], [6.476, 8.288, 19.39], [6.635, 5.878, 21.978], [4.422, 2.694, 17.41], [1.316, 2.048, 19.346], [10.189, 3.394, 19.521], [4.882, 4.765, 21.688], [6.631, 7.25, 23.447], [6.634, 1.998, 23.441], [0.712, 3.958, 16.117], [5.479, 5.075, 13.034], [4.881, 7.29, 21.492], [1.344, 8.589, 18.617], [4.882, 2.039, 21.487], [10.131, 1.997, 23.446], [1.384, 10.014, 21.687], [3.134, 0.629, 21.972], [1.381, 7.292, 21.497], [3.893, 5.368, 15.248], [8.444, 2.352, 19.363], [8.386, 8.542, 23.078], [3.082, 4.36, 16.787], [3.133, 9.691, 23.5], [1.381, 2.042, 21.49], [4.883, 3.29, 23.073], [10.136, 9.689, 23.503], [10.132, 7.247, 23.455], [6.492, 4.507, 17.664], [10.134, 5.88, 21.981], [0.004, 4.772, 17.987], [1.383, 3.292, 23.075], [6.636, 0.627, 21.972], [3.133, 5.88, 21.98], [8.27, 7.063, 19.1], [6.433, 4.62, 15.617], [6.688, 5.791, 19.84], [9.375, 0.06, 15.896], [2.364, 7.953, 16.824], [4.938, 6.842, 19.267], [4.977, 1.801, 19.348], [6.634, 4.438, 23.501], [8.28, 1.058, 17.807], [10.102, 0.805, 19.774], [6.457, 1.694, 15.805], [6.485, 9.228, 16.477], [10.134, 4.437, 23.503], [10.394, 10.06, 17.759], [3.132, 4.438, 23.503], [1.908, 3.753, 18.404], [3.113, 1.186, 19.86], [5.167, 8.192, 16.015], [0.749, 8.969, 16.165], [1.611, 1.295, 13.44], [6.236, 9.73, 12.508], [10.019, 9.27, 14.917], [3.574, 8.586, 15.421], [3.014, 6.459, 19.871], [3.154, 2.148, 13.321], [0.054, 9.61, 13.297], [8.186, 1.341, 16.024], [8.901, 2.626, 15.116], [5.114, 0.369, 17.973], [10.254, 3.703, 14.468], [4.572, 5.138, 18.041], [4.646, 1.238, 16.067], [1.404, 7.212, 19.709], [10.15, 8.314, 11.898], [8.862, 8.028, 15.031], [9.406, 6.39, 17.354]]}, "structure_after_r2SCAN": {"cell_angstrom": [10.5, 10.5, 29.0], "elements": "O Si O O O O Si O O O Si O O Si O O Si Si Si O O Si O O O Si Si O Si O O O Si O O Si Si O O Si O Si O Si O O O O Si Si O O Si O O Si O O Si O O O O O O O Si O O O Si O O O Hf O O O O O Hf O O Hf O O Hf O O O Hf O O O Hf O O O Hf O Hf O O O O O O O O O O O Hf O O Hf Hf Hf O O Hf O O Hf Hf Hf Hf Hf Hf Hf O O O Hf Hf Hf O O O O O O Hf O O O Al O O O Al O O Al O Al O O Te O Te Al Al O O", "tags": "010010001011001101110100101100110100100110001000000100100001011101101111112212221112112212212112212111222112122222112122222121222111111121111212111111111111111111111", "positions_angstrom": [[7.891, 5.193, 6.635], [9.366, 1.97, 10.635], [6.822, 0.282, 8.365], [1.609, 0.13, 8.316], [1.712, 2.131, 10.526], [0.536, 1.276, 6.194], [8.693, 3.921, 7.3], [8.406, 7.182, 8.337], [2.865, 7.546, 10.115], [0.491, 7.145, 8.229], [8.763, 4.745, 10.378], [7.84, 1.789, 10.179], [2.058, 3.404, 5.686], [9.74, 7.282, 9.275], [9.654, 6.092, 10.441], [7.067, 8.834, 10.161], [4.563, 2.6, 8.574], [2.335, 8.437, 11.373], [5.571, 5.059, 14.354], [7.265, 4.972, 10.899], [5.439, 8.671, 8.069], [0.808, 0.295, 12.298], [3.94, 5.146, 5.547], [1.858, 6.798, 5.956], [2.416, 4.858, 9.995], [4.308, 0.776, 6.245], [5.854, 5.598, 11.389], [1.643, 9.973, 11.152], [6.03, 9.64, 9.219], [7.02, 7.79, 6.162], [6.589, 6.344, 14.61], [3.661, 8.884, 12.198], [7.302, 1.797, 8.631], [9.952, 8.548, 10.214], [4.41, 7.724, 5.801], [0.564, 7.515, 6.633], [6.99, 8.393, 11.722], [9.622, 7.086, 6.005], [4.414, 2.258, 5.497], [2.74, 3.427, 10.743], [9.968, 1.107, 11.842], [1.221, 1.483, 9.118], [6.127, 2.892, 8.672], [3.434, 6.524, 6.283], [4.377, 0.926, 12.663], [3.928, 3.719, 7.62], [5.436, 10.142, 5.888], [4.317, 1.161, 7.837], [8.194, 6.815, 6.756], [3.628, 3.622, 6.031], [8.135, 2.38, 7.347], [9.031, 4.436, 14.424], [0.884, 2.815, 6.615], [3.536, 6.479, 7.893], [10.117, 1.454, 9.306], [1.424, 10.497, 6.694], [8.848, 4.271, 8.86], [2.868, 0.084, 5.957], [5.616, 8.594, 6.452], [9.488, 3.521, 11.184], [0.703, 9.109, 6.375], [6.021, 7.112, 11.843], [2.871, 3.495, 12.338], [4.918, 10.226, 10.27], [10.112, 3.799, 6.526], [4.053, 2.76, 10.072], [3.374, 6.127, 9.499], [1.507, 2.741, 8.131], [4.797, 5.633, 10.162], [8.386, 8.02, 12.351], [4.751, 10.065, 11.906], [1.233, 7.557, 12.153], [9.111, 3.381, 17.442], [2.408, 5.341, 17.141], [10.856, -0.171, 21.4], [9.108, 9.213, 21.113], [7.133, 2.445, 18.779], [7.356, 8.891, 22.925], [9.107, 6.49, 20.921], [9.103, 1.24, 20.914], [8.707, 6.224, 15.257], [2.023, 0.189, 17.154], [9.606, 8.197, 18.151], [5.605, 7.744, 22.502], [11.003, 5.468, 19.178], [7.574, 5.734, 17.034], [2.104, 7.745, 22.506], [2.104, 3.967, 21.116], [5.017, 7.138, 17.172], [5.605, 9.214, 21.111], [9.104, 2.491, 22.5], [7.388, -0.053, 19.342], [9.106, 3.965, 21.114], [3.857, 2.412, 14.903], [7.829, 9.149, 17.774], [3.856, 1.198, 22.869], [3.86, 6.45, 22.878], [7.225, 7.599, 18.864], [7.355, 5.078, 21.405], [5.249, 1.995, 16.975], [2.018, 1.277, 18.769], [10.892, 2.618, 18.918], [5.603, 3.966, 21.114], [7.352, 6.45, 22.873], [7.354, 1.199, 22.868], [0.98, 3.541, 15.517], [5.444, 4.781, 12.767], [5.601, 6.491, 20.918], [2.188, 7.789, 18.083], [5.603, 1.24, 20.914], [10.851, 1.197, 22.872], [2.104, 9.215, 21.113], [3.854, -0.171, 21.399], [2.102, 6.493, 20.923], [4.089, 5.453, 15.088], [9.076, 1.728, 18.826], [9.106, 7.743, 22.504], [3.832, 3.735, 16.462], [3.854, 8.891, 22.926], [2.101, 1.242, 20.916], [5.604, 2.491, 22.5], [10.857, 8.89, 22.929], [10.852, 6.448, 22.882], [7.095, 3.77, 17.164], [10.854, 5.081, 21.408], [0.631, 4.112, 17.447], [2.103, 2.493, 22.502], [7.357, -0.172, 21.398], [3.854, 5.081, 21.406], [8.967, 6.319, 18.616], [6.18, 3.853, 15.29], [7.396, 5.064, 19.323], [9.996, -0.804, 15.786], [3.195, 7.123, 16.116], [5.684, 6.151, 18.782], [5.705, 0.974, 18.765], [7.354, 3.639, 22.927], [8.659, 0.592, 17.253], [10.85, -0.001, 19.16], [7.065, 0.813, 15.058], [7.559, 8.258, 16.009], [10.854, 3.638, 22.93], [11.36, 9.162, 17.424], [3.853, 3.639, 22.929], [2.548, 2.904, 17.72], [3.844, 0.401, 19.281], [5.947, 7.655, 15.679], [1.635, 8.271, 15.616], [1.651, 1.2, 13.331], [6.191, 9.578, 12.509], [10.801, 8.692, 14.584], [4.452, 8.328, 15.084], [3.789, 5.656, 19.392], [3.214, 2.049, 13.272], [0.042, 9.584, 13.08], [8.804, 0.512, 15.5], [9.572, 1.773, 14.64], [5.914, -0.399, 17.217], [10.45, 3.237, 13.978], [5.25, 4.414, 17.744], [5.29, 0.62, 15.564], [2.182, 6.278, 19.0], [10.059, 8.139, 11.922], [9.992, 7.23, 14.206], [10.025, 5.82, 16.829]]}, "run_times": ["melt and quench of 2 cells with the learned potential PET-MAD, 64 runs (165 atoms): 1,908 to 4,987 s each on 4 vCPUs (AMD EPYC, Intel Xeon).", "r²SCAN relaxation, 128 runs (165 atoms): 108 to 736 s each on 16 vCPUs (AMD EPYC, Intel Xeon).", "HSE06 single point, 4 runs (165 atoms): 373 to 729 s each on 16 vCPUs (AMD EPYC, Intel Xeon)."]}